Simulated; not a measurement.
{"formula": "Mg3Ni2Sn3", "space_group": "Cmcm", "property": "Bader charges", "method": {"name": "r²SCAN, with Bader's analysis of the density", "program": "our DFT code", "known_error": "In our tests on over 100 crystals, our DFT code's and VASP's mean charges of an element differed by 0.01 e in the median, and by about 0.3 e at most, in perchlorates, where our DFT code's match a calculation with all the electrons."}, "notes": ["Sites are numbered by element in the order of the structure's list, and are given only where an element's atoms differ by 0.05 e or more.", "A Bader charge is not an oxidation state: in a salt it's usually smaller, and in an alloy it also counts how the atoms share the space.", "Our own script averages the atoms' charges, and gives any maximum of the density on a bond between two like atoms of a non-metal or metalloid to those atoms.", "Electrons between the atoms, as in an electride, count as an atom's unless the density has a maximum there.", "The values leave out spin–orbit coupling.", "The remaining notes are on the crystal's structure and ground state.", "r²SCAN puts grey tin, the reference for Sn, about 0.1 eV per atom too far below white tin, the metal (against the real difference in Mehl et al., arXiv:2010.07168). So a metal's formation energy can be about 0.1 eV too high for each Sn atom, as our fit to measured intermetallics also finds, with a wide scatter. That changes its energy above the hull only where elemental Sn is a competing phase."], "values": {"mean_charges_e": {"Mg": 1.56, "Ni": -1.06, "Sn": -0.85}, "charges_of_unlike_sites_e": {"Sn1": -1.69, "Sn2": -0.44}, "mean_basin_volumes_Å3": {"Mg": 7.1, "Ni": 21.2, "Sn": 31.0}}, "structure": {"cell": {"a": 4.258, "b": 9.988, "c": 14.728}, "sites": [["Mg", "4c", 0, 0.1583, 0.25], ["Mg", "8f", 0, 0.4408, 0.1206], ["Ni", "8f", 0, 0.2807, 0.6119], ["Sn", "4c", 0, 0.8664, 0.25], ["Sn", "8f", 0, 0.1393, 0.0376]], "relaxed_in": "r²SCAN", "starting_structure": "a calculated one from the Alexandria database"}, "ground_state": {"method": "r²SCAN", "program": "our DFT code", "energy_above_hull_meV_per_atom": 81, "magnetic_order": "none"}, "run_times": {"this_property": ["Our DFT code, r²SCAN single point with Bader charges (16 atoms, 324 k-points): 19 s on 16 vCPUs (AMD EPYC)."]}}